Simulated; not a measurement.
{"formula": "Ba2NiWO6", "space_group": "Fm-3m", "property": "sound speeds, the Debye temperature, and rough estimates of the thermal conductivity", "method": {"name": "Christoffel's equation for sound, starting from the crystal as relaxed in rev-vdW-DF2", "program": "VASP 6.6.1", "run_in": "rev-vdW-DF2", "by_quantity": ["Debye temperature, longitudinal speed of sound, transverse speed of sound: rev-vdW-DF2, from the elastic constants"], "in_general": "The elastic constants, from strained cells in the ground state's own method, give the speeds and the Debye temperature. Cahill's model gives the conductivity of a glass, and Slack's formula a rough one for the crystal, with no scattering calculated and the anharmonicity guessed from Poisson's ratio. In our test on 51 measured crystals, with r²SCAN's elastic constants, Slack's was typically off by a factor of 2.6, either way. The ground state's own program gives the stresses. Our own scripts fit the elastic constants to them, and apply the published formulas."}, "structure": {"cell": {"a": 8.067}, "sites": [["Ba", "8c", 0.25, 0.25, 0.25], ["Ni", "4a", 0, 0, 0], ["W", "4b", 0.5, 0.5, 0.5], ["O", "24e", 0.2597, 0, 0]], "relaxed_in": "rev-vdW-DF2", "starting_structure": "a measured one from the Crystallography Open Database"}, "values": {"longitudinal_sound_speed_of_a_polycrystal_in_km/s": 5.5, "shear_sound_speed_of_a_polycrystal_in_km/s": 3.05, "Debye_mean_of_the_sound_speeds_in_km/s": 3.39, "highest_sound_speed_in_any_direction_in_km/s": 5.7, "lowest_sound_speed_in_any_direction_in_km/s": 2.7, "acoustic_impedance_of_a_polycrystal_in_MRayl": 42.7, "Debye_temperature_from_the_elastic_constants_in_K": 428, "least_lattice_thermal_conductivity_at_300_K_by_Cahill's_model_in_W/(m_K)": 1.02, "lattice_thermal_conductivity_at_300_K_by_Slack's_formula_in_W/(m_K)": 9.5}, "notes_on_the_results": {"notes": ["Sound, from the elastic constants by VASP's rev-vdW-DF2: in a polycrystal 5.50 km/s lengthwise and 3.05 in shear, from a bulk modulus of 138 GPa, a shear modulus of 72.3 GPa and a density of 7.76 g/cm³. Its acoustic impedance is 42.7 MRayl.", "The three waves' speeds in km/s are 5.25, 3.32 and 3.32 along a. Over all directions they range from 2.70 to 5.70.", "Debye temperature: 428 K, from a mean speed of 3.39 km/s, which is over the single crystal's directions and weights the slowest waves most.", "Cahill's model gives 1.02 W/(m K) at 300 K for the conductivity that its lattice would have as a glass, which is roughly the least that it could have.", "Slack's formula gives 9.5 W/(m K) at 300 K, for 10 atoms in the primitive cell and a Grüneisen parameter of 1.64, which is only guessed from Poisson's ratio, 0.28. No scattering of phonons was calculated."]}, "run_times": {"this_calculation": ["The learned potential PET-OMat, finite-difference Hessian to precondition DFT's relaxation, 5 runs (20 atoms): 10 to 12 s each on 4 vCPUs (Intel Xeon), summing to 54 s.", "VASP, rev-vdW-DF2 relaxation in a fixed cell for the elastic constants, 5 runs (20 atoms, 108 k-points, spin-polarised): from 7.6 min (2 steps) to 28 min (3 steps) on 32 vCPUs, summing to 99 min.", "Together these used 53 vCPU-hours."]}}